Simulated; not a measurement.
{"formula": "CrTi3S6", "space_group": "R-3", "property": "surface energy and work function", "of": {"face": "(0 0 0 1)", "termination": "half a plane of Cr, with 3 S at 1.48 Å beneath it as cut"}, "method": {"name": "r²SCAN on a slab", "program": "dft", "known_error": "In our r²SCAN tests on four faces of Fe and Ni, work functions were 0.25 to 1.0 eV too low, and Fe's mean surface energy matched measurement; other magnets' are untested."}, "notes": ["The slab was started in the crystal's magnetic order, and no other was tried at the face.", "The surface stress is rough: in our test on one face of a metal, it went from 0.8 to 1.9 N/m with the mesh and the thickness.", "The moments are sizes, for each element's outermost atoms, however deep those lie. Each is within a sphere whose radius is about 0.4 of its atom's shortest bond, so a change in that bond at the face changes the value by that alone.", "The cut leaves half of one plane on each side, and a face that ends in a whole plane can have very different values.", "The cut breaks 9.9 Cr–S (2.44 Å) and 3.3 Cr–Ti (3.02 Å) bonds per nm², for the two new faces together.", "The slab is bare and stoichiometric. A learned potential (PET-OMat) chose its cut and starting positions, from which r²SCAN relaxed it. A reconstruction may have been missed, and no other thickness was tried.", "The remaining notes are on the crystal's structure and ground state.", "Without a U, r²SCAN can turn an insulating sulfide or selenide with moments into a metal, as r²SCAN did GaV₄S₈ in our tests, though most such metals had no gap in HSE06 either.", "r²SCAN can give a metal moments that are too large, or that the real one lacks, and can choose the wrong order."], "values": {"surface_energy_J_per_m2": 0.64, "work_function_eV": 3.98, "tensile_surface_stress_averaged_over_directions_N_per_m": -0.5, "outer_atoms_move_out_from_slab_middle_A": {"Cr": -0.24}, "moment_within_spheres_of_topmost_atoms_μB": {"Cr": 3.52}, "their_moment_within_spheres_in_the_crystal_μB": {"Cr": 3.04}}, "structure": {"cell": {"a": 5.916, "c": 17.529}, "sites": [["Cr", "3a", 0, 0, 0], ["Ti", "3b", 0, 0, 0.5], ["Ti", "6c", 0, 0, 0.172], ["S", "18f", 0.0029, 0.34, 0.751]], "relaxed_in": "r²SCAN", "starting_structure": "a calculated one from the Alexandria database", "slab": {"atoms": 40, "thickness_A": 11.7, "surface_cell": {"a": 5.92, "b": 10.25, "gamma": 90.0}}}, "ground_state": {"method": "r²SCAN", "program": "dft", "energy_above_hull_meV_per_atom": 2, "magnetic_order": "antiferromagnetic"}, "notes_on_the_results": {"notes": ["Another cut of this face gives 0.68 J/m², as the mean of its two sides."]}, "run_times": {"this_property": ["The learned potential PET-OMat, first guess at the structure, which DFT may not use (20 atoms): 10 s on 4 vCPUs (Intel Xeon).", "The learned potential PET-OMat, screening and relaxations of candidate slabs, 7 runs: from 7 s (at most 96 atoms) to 4.0 min (at most 96 atoms, 9 faces) on 16 vCPUs (AMD EPYC), summing to 10 min.", "r²SCAN relaxation in a fixed cell, 4 runs (spin-polarised, cell with vacuum): from 37 s (20 atoms, 49 k-points, 4 steps) to 20 min (120 atoms, 14 k-points, 5 steps) on 16 vCPUs (Intel Xeon), summing to 31 min.", "r²SCAN single point, 8 runs (spin-polarised): from 50 s (20 atoms, 100 k-points, cell with vacuum) to 9.6 min (120 atoms, 20 k-points, cell with vacuum) on 16 vCPUs (Intel Xeon), summing to 45 min.", "Together these used 23 vCPU-hours.", "These runs were for 4 cuts of its faces together."]}}